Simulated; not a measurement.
{"formula": "InAs", "space_group": "F-43m", "property": "the electronic and static permittivities, Born charges and optical vibrations at Γ", "method": {"name": "the dielectric response, starting from the crystal as relaxed in r²SCAN+rVV10", "program": "our DFT code", "as_run": ["Our DFT code calculated the response to a field by perturbation theory in r²SCAN, and the vibrations at Γ from displacements in r²SCAN+rVV10, for the relaxed crystal."], "in_general": "Perturbation theory gives the electronic permittivity and, except in most magnets, the Born charges. Where it can't take the ground state's functional, another stands in. Harmonic vibrations give the ions' part. Against measurements, r²SCAN's electronic permittivity was typically 5% off (HSE06's 2%), at worst 31% high or 66% low, and the top frequency 3%. Across 120 crystals, r²SCAN's static permittivity was typically 4% off below 20, and 21% above. Our DFT code gives the electrons' response and force constants. A repeat uses VASP. Our own scripts take slopes where runs give only forces or Berry phases, impose symmetry and sum rules, find the modes, and apply Gonze and Lee's formulas.", "caveats": ["In our tests r²SCAN's ε∞ was 7% above measurement in GaAs, but 29% in Cu₂O, whose band edge has d states."]}, "notes": ["Our DFT code calculated the response to a field by perturbation theory in r²SCAN, and the vibrations at Γ from displacements in r²SCAN+rVV10, for the relaxed crystal."], "caution": "Some of these results are doubtful; see the notes after them.", "values": {"electronic_permittivity": null, "static_permittivity": null, "refractive_index": null, "birefringence": null, "lowest_optical_vibration_at_Γ_in_cm⁻¹": null, "highest_vibration_at_Γ_without_the_longitudinal_shift_in_cm⁻¹": null, "highest_vibration_at_Γ_with_the_longitudinal_shift_in_cm⁻¹": null}, "structure": {"cell": {"a": 6.083}, "sites": [["In", "4a", 0, 0, 0], ["As", "4c", 0.25, 0.25, 0.25]], "relaxed_in": "r²SCAN+rVV10", "starting_structure": "a measured one from the Crystallography Open Database"}, "notes_on_the_results": {"notes": ["This tool's values are printed only as calculated, and are too unsure to count as results. In r²SCAN+rVV10 the least direct gap is only 0.13 eV, which is under the limit that we set for relying on the response to a field.", "Electronic permittivity ε∞, with the ions held: 13.80. Well below the gap and above the vibrations, the mean gives a refractive index of 3.715. In r²SCAN, whose gaps are usually too narrow, the least direct gap is only 0.13 eV, so the index and the figures that follow from it may be too large. In our tests r²SCAN's ε∞ was 7% above measurement in GaAs, but 29% in Cu₂O, whose band edge has d states.", "Born charges in e, as means over directions: In +2.59, As −2.59.", "Static permittivity, with the ions free and the cell held: 16.6. The ions' part comes from the vibration at 214 cm⁻¹, whose kinetic energy is 61% As and 39% In.", "Optical vibrations at Γ, without the longitudinal shift, in cm⁻¹: 214* (×3). Those marked * are infrared-active. With the field that a long polar wave brings, the highest frequency in any direction is 235 cm⁻¹."], "on_the_method": {"caveats": ["This tool's values are printed only as calculated, and are too unsure to count as results.", "In r²SCAN, whose gaps are usually too narrow, the least direct gap is only 0.13 eV, so the index and the figures that follow from it may be too large."]}}, "run_times": {"this_calculation": ["Our DFT code, r²SCAN+rVV10 finite-difference Γ-point phonons with their ground state (2 atoms, 9×9×9 k-mesh): 21 s on 4 vCPUs (Intel Xeon).", "Our DFT code, r²SCAN DFPT permittivity and Born charges with their ground state (2 atoms, 9×9×9 k-mesh, 12×12×12 non-uniform k-mesh for the field's response in a reduced basis): 43 s on 4 vCPUs (Intel Xeon).", "Together these used 4.3 vCPU-minutes."]}}